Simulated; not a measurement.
{"material": "amorphous Hf₅₉Sc₁₇Zr₁₅Si₉ oxide", "nominal_atomic_percent": {"Hf": 20.24, "O": 65.69, "Sc": 5.83, "Si": 3.09, "Zr": 5.15}, "how_its_cells_were_made": "The learned potential PET-MAD-S 1.6 cooled 6 melts of about 100 atoms (starting temperature 4100 to 4500 K) at 90 to 98 K/ps, with its pressure corrected to DFT's, to 45% of their starting temperature, and then to 300 K in a few ps. VASP, in r²SCAN+rVV10 without spin, then relaxed each glass's atoms and volume at 0 K. Springs kept the hot anions from pairing. So fast a quench leaves more disorder than a real glass has, and the composition may really crystallise or unmix.", "cell": "Number 6 of 6. One cell's values scatter about the glass's.", "atoms_in_the_cell": {"Hf": 21, "O": 67, "Sc": 6, "Si": 3, "Zr": 5}, "structure": {"method": "A learned potential's quench, last relaxed in r²SCAN+rVV10 by our DFT code.", "cubic_cell_side_angstrom": 10.829, "positions_angstrom": {"Hf": [[7.14, 2.16, 4.2], [6.16, 9.52, 10.53], [3.48, 10.42, 1.38], [7.94, 4.74, 0.4], [7.62, 3.2, 7.41], [1.96, 6.73, 2.81], [9.32, 7.55, 3.0], [2.95, 4.01, 9.24], [0.31, 4.33, 0.92], [2.11, 5.17, 6.24], [9.36, 7.42, 10.59], [0.44, 9.77, 4.72], [4.59, 2.89, 6.3], [7.57, 7.37, 7.96], [5.82, 1.67, 9.76], [7.56, 9.21, 5.21], [10.17, 5.21, 8.06], [10.31, 4.78, 4.25], [5.36, 7.65, 2.74], [10.31, 1.81, 6.31], [0.81, 1.31, 9.75]], "O": [[2.47, 7.12, 6.21], [5.7, 2.67, 7.96], [6.36, 3.79, 5.77], [1.76, 5.22, 4.13], [9.06, 6.34, 4.59], [5.46, 10.61, 8.82], [8.47, 3.91, 4.26], [0.16, 2.89, 4.75], [8.24, 1.98, 5.99], [7.21, 8.05, 3.5], [3.19, 0.97, 2.91], [2.82, 3.34, 5.38], [4.06, 8.99, 10.5], [4.5, 8.86, 6.2], [2.07, 2.11, 8.1], [7.39, 6.09, 9.75], [9.69, 7.24, 8.36], [4.66, 9.55, 2.87], [5.98, 5.08, 0.97], [1.23, 3.24, 10.29], [5.87, 5.63, 3.5], [7.75, 1.47, 8.52], [5.01, 2.06, 4.45], [1.36, 5.11, 8.24], [2.55, 9.55, 4.81], [8.06, 9.41, 7.23], [10.55, 9.83, 9.68], [0.58, 7.96, 3.59], [7.21, 2.97, 10.54], [9.69, 3.31, 7.75], [2.07, 8.74, 1.45], [6.24, 7.99, 0.93], [8.07, 5.32, 7.28], [3.67, 7.32, 4.01], [3.72, 5.74, 9.89], [6.53, 3.19, 2.54], [1.0, 3.03, 2.32], [3.89, 0.9, 6.51], [0.06, 5.28, 6.14], [2.28, 10.34, 8.11], [9.92, 0.52, 4.89], [10.23, 1.13, 0.38], [7.55, 0.19, 10.63], [1.98, 0.27, 0.13], [4.17, 2.73, 10.06], [3.72, 4.44, 7.39], [9.85, 5.22, 10.22], [3.94, 6.9, 1.49], [8.0, 8.72, 9.71], [5.15, 0.36, 0.55], [5.71, 7.9, 8.83], [9.31, 9.07, 4.37], [10.66, 5.78, 2.51], [0.53, 10.76, 2.81], [0.22, 8.98, 6.54], [9.66, 8.7, 1.3], [8.39, 1.3, 2.84], [1.75, 5.74, 0.99], [6.91, 7.39, 6.07], [10.4, 0.84, 8.13], [8.48, 6.45, 1.37], [2.59, 7.93, 8.7], [3.97, 4.05, 2.46], [0.56, 7.54, 10.29], [1.29, 0.75, 5.95], [6.51, 0.01, 4.72], [9.29, 3.55, 1.37]], "Sc": [[8.37, 1.7, 0.9], [5.45, 6.53, 10.51], [4.43, 0.07, 4.47], [10.38, 1.58, 3.18], [0.37, 9.92, 1.0], [7.31, 5.55, 5.09]], "Si": [[5.53, 4.44, 2.42], [2.38, 0.82, 7.12], [3.28, 8.2, 5.33]], "Zr": [[8.71, 10.6, 8.81], [0.71, 8.64, 8.35], [2.72, 2.89, 3.41], [2.56, 7.35, 10.71], [4.15, 9.19, 8.23]]}}, "density": {"method": "The volume that VASP's r²SCAN+rVV10 gave after the learned potential's quench.", "known_error": "It was 4% from the measured density (root mean square) in 45 oxide glasses and dense films.", "g_per_cm3": 7.36}, "thermal_conductivity": {"method": "Calculated by the harmonic theory of Allen and Feldman, in r²SCAN+rVV10 without spin, by our plane-wave PAW DFT code. That relaxed the cell's atoms again at its volume, to 0.003 eV/Å, and found its force constants by perturbation theory, at 500 eV and Γ. They were interpolated to 4×4×4 wavevectors, with the long-ranged forces of the Born charges. A mode's diffusivity sums its couplings to the others by the heat flux, and we gave that sum's delta function a Gaussian's standard deviation of 1.1 meV, which is four spacings of the lower half of the modes. The modes have Bose–Einstein statistics, and the structure is frozen at every temperature. Anharmonicity, the long free paths of sound waves, any electrons' heat and a film's interfaces are left out.", "known_error": "It usually reads low, and it failed its check on films. For about 55 bulk oxide glasses at room temperature, it gave a median 0.8 of the measured value, and 0.65 to 1.1 for eight in ten. About a quarter of those were measured as diffusivities, which we multiplied by our own heat capacities. For 19 oxide and nitride films the median was 0.8 too, but that range was 0.5 to 1.6, and it predicted the changes between one laboratory's films no better than assuming none. In–Zn and In–Ga–Zn oxides read 0.45 to 0.75, and no oxide of Hf or Zr could be checked. Other temperatures are nearly unchecked, and the cold values can be much lower still, as Si₃N₄'s was at 100 K.", "at_300_k_w_per_m_k": 0.849, "along_x_y_and_z_at_300_k_w_per_m_k": [0.87, 0.824, 0.852], "by_temperature_w_per_m_k": {"100 K": 0.411, "150 K": 0.575, "200 K": 0.698, "250 K": 0.786, "300 K": 0.849, "400 K": 0.927, "500 K": 0.97, "600 K": 0.996}}, "dielectric_response": {"method": "Perturbation theory in r²SCAN+rVV10 by our DFT code, on a shifted 2×2×2 mesh, with the ions' part from the harmonic modes at Γ. One soft mode can dominate that part in a cell.", "known_error": "These weren't themselves checked against measurements. In 356 oxide cells both constants were a median 2% above those of a method in VASP, whose static constant erred by about 25% against measured oxides. That one was 1.6 to 1.8 times too high for five of nine films with much La or Zr, and only 0.4 to 0.6 of the four highest measured constants, those of Nb₂O₅, SrTa₂O₆, LaLuO₃ and a bismuth borate.", "electronic_dielectric_constant": 4.19, "static_dielectric_constant": 21.2, "mean_born_charges_e": {"Hf": 4.99, "O": -2.43, "Sc": 3.76, "Si": 3.5, "Zr": 5.03}}, "run_times": ["r²SCAN+rVV10 relaxation, perturbation theory with a field and Allen–Feldman sums in our DFT code (102 atoms): 812 s on 16 vCPUs (AMD EPYC)."]}